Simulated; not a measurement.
{"formula": "Mg14CoVO16", "space_group": "Pmmm", "property": "magnetic ordering temperature, exchange couplings and magnons", "method": {"name": "r²SCAN linear response, with a classical Monte Carlo", "program": "The DFT code and UppASD 6.0.2"}, "notes": ["The spins are turned slightly, with all the electrons free to relax, and the energy is mapped on E = −Σ J e·e over pairs of unit vectors, so a positive J favours parallel spins.", "The magnons are from linear spin-wave theory without anisotropy.", "The response leaves out the U with which the crystal was relaxed.", "The Curie–Weiss temperature is much rougher than an ordering temperature, and can have the wrong sign where couplings compete.", "A coupling's neighbours are the number of such pairs that an atom of its first site has, on average.", "With the same couplings, quantum spins S would have mean-field and Curie–Weiss temperatures (S + 1)/S times as large as these classical ones.", "The remaining notes are on the crystal's structure and ground state.", "In our tests on oxides, the gap in r²SCAN with a U missed measured ones by 0.5 eV on average, and was about as often too wide as too narrow.", "r²SCAN+U can choose the wrong magnetic order, or give one to a crystal that really has none."], "caution": "Some of these results are doubtful; see the notes after them.", "structure": {"cell": {"a": 4.22, "b": 8.439, "c": 8.43}, "sites": [["Mg", "1a", 0, 0, 0], ["Mg", "1c", 0, 0, 0.5], ["Mg", "2o", 0.5, 0.2503, 0], ["Mg", "2p", 0.5, 0.2492, 0.5], ["Mg", "2s", 0.5, 0, 0.2498], ["Mg", "2t", 0.5, 0.5, 0.2487], ["Mg", "4u", 0, 0.2495, 0.2491], ["Co", "1e", 0, 0.5, 0], ["V", "1g", 0, 0.5, 0.5], ["O", "1b", 0.5, 0, 0], ["O", "1d", 0.5, 0, 0.5], ["O", "1f", 0.5, 0.5, 0], ["O", "1h", 0.5, 0.5, 0.5], ["O", "2m", 0, 0.2456, 0], ["O", "2n", 0, 0.2454, 0.5], ["O", "2q", 0, 0, 0.2499], ["O", "2r", 0, 0.5, 0.2478], ["O", "4v", 0.5, 0.2508, 0.25]], "relaxed_in": "r²SCAN+U (U = 2.3 eV on Co and 1 eV on V)", "starting_structure": "a calculated one from the Materials Project"}, "values": {"neel_temperature_K": 88, "mean_field_temperature_K": 219, "curie_weiss_temperature_K": -192, "model_keeps_the_order": true, "magnon_bandwidth_meV": 42, "fastest_magnon_speed_km_per_s": 22, "slowest_magnon_speed_km_per_s": 0.81, "mean_spins_with_what_they_induce_μB": {"Co": 2.83, "V": 2.84}, "chief_couplings": [{"pair": "Co–V", "distance_Å": 4.22, "neighbours": 2, "spins": "opposed", "J_meV": -6.8}, {"pair": "Co–V", "distance_Å": 5.96, "neighbours": 4, "spins": "parallel", "J_meV": 0.7}, {"pair": "Co–Co", "distance_Å": 4.22, "neighbours": 2, "spins": "opposed", "J_meV": -18.8}, {"pair": "Co–Co", "distance_Å": 8.44, "neighbours": 2, "spins": "parallel", "J_meV": 0.6}, {"pair": "Co–Co", "distance_Å": 8.44, "neighbours": 2, "spins": "parallel", "J_meV": -0.6}, {"pair": "Co–Co", "distance_Å": 8.44, "neighbours": 2, "spins": "parallel", "J_meV": 0.0}, {"pair": "V–V", "distance_Å": 4.22, "neighbours": 2, "spins": "opposed", "J_meV": -20.3}]}, "ground_state": {"method": "r²SCAN+U", "program": "dft", "energy_above_hull_meV_per_atom": 36, "magnetic_order": "antiferromagnetic"}, "notes_on_the_results": {"notes": ["In this calculation it is an insulator, with a gap of 0.47 eV. That is judged on a k-mesh, between whose points so narrow a gap may close.", "All of one atom's couplings add up to: Co +54.7, V +58.4 meV. In such a sum each counts as positive where it favours this order. The model fades them out between 7 and 14 Å, and each sum is of the faded ones, though the chief couplings are given whole. In the model, parallel spins lie 53 meV per spin above this order, with the structure held.", "In the model this order is stable against every small turn, so no spiral, canting or other order lies lower.", "In one direction its order has next to no stiffness, since its layers or chains are hardly coupled or since couplings cancel, and a lone layer or chain of such spins never quite orders. So the Monte Carlo's figure is only an estimate: the temperature at which the order spreads across the finite sample that was simulated, or across one of its layers. Whether and where the real crystal orders would depend on its anisotropy and on quantum fluctuations, which are left out.", "The response is on a k-mesh of 48 points, with a smearing of 0.05 eV.", "The remaining notes are on the crystal's structure and ground state.", "The lowest calculated mixture of competing phases rests on the fitted energy of Co, with which that metal's compounds are usually off by 0.1 eV for each of its atoms, and seldom by over 0.3. Alloys and other metal-rich compounds of Co are left out in r²SCAN+U, and one of them might lower the mixture."]}, "run_times": {"this_property": ["r²SCAN single point (64 atoms, 36 k-points, spin-polarised, light settings): 4.2 min on 16 vCPUs (AMD EPYC).", "r²SCAN single point with exchange couplings (64 atoms, 48 k-points, spin-polarised): 12 min on 16 vCPUs (Intel Xeon).", "UppASD, classical Heisenberg Monte Carlo temperature scan with the model's ground state and spin waves (4 spins and 156 couplings per cell, supercells of some thousands of spins): 3.2 min on 2 vCPUs (AMD EPYC).", "Together these used 4.4 vCPU-hours."]}}